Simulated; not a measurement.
{"formula": "Ca4PS2Cl", "space_group": "I4/mmm", "property": "orbital make-up of the electronic states", "method": {"name": "r²SCAN, with Löwdin's projections of the states", "program": "our DFT code", "known_error": "In our tests on 61 crystals, our DFT code and VASP agreed within 0.05 eV on a centre and 1 point on a share nine times in ten, but another choice of orbitals often changes a share by 10 to 60% of itself, and typically moves a centre by 0.1 eV, or by 0.3 for an early metal's d and 0.7 for a metal's p."}, "notes": ["Our DFT code projects the states on free atoms' orbitals, made orthogonal by Löwdin's method, and our own script averages over energy, so counts and shares are approximate.", "A shell's centre is the mean energy of the middle 80% of its filled states, over all its element's atoms, and its marks are the means around their 10% and 90% points. Its count includes its share of the bonds, so a formally empty shell has one too.", "Energies are from the valence-band top, and states are counted down to −17 eV. A shell may have gaps between its marks, so its centre is a mean and needn't be a level. Weight in a distant band can pull a mark far out, and the centre too.", "The shares of the highest filled and the lowest empty state are means over any states that are degenerate with them. Those within 0.3 eV can differ, since a flatter band nearby can outweigh that state.", "The rest of the states lies in shells that aren't named, such as most elements' outer s, or in no orbital, as between the atoms. Most metals' empty p shells aren't projected on, so their neighbours' counts and shares take in part of that weight.", "The empty d shell of Ca is projected on for the shares, and not for the counts.", "The d shell of Ca is wide enough to take in part of the neighbours' states, so its weight in the filled states can be too high.", "The remaining notes are on the crystal's structure and ground state.", "The gap in r²SCAN is typically 20 to 30% too narrow, by our tests."], "values": {"filled_shells": {"P 3p": {"electrons_per_atom": 5.0, "centre_eV": -0.62, "lower_mark_eV": -1.6, "upper_mark_eV": -0.3}, "S 3p": {"electrons_per_atom": 5.4, "centre_eV": -2.39, "lower_mark_eV": -3.0, "upper_mark_eV": -1.6}, "Cl 3p": {"electrons_per_atom": 5.7, "centre_eV": -5.36, "lower_mark_eV": -5.6, "upper_mark_eV": -5.0}}, "shares_within_0.3_eV_of_the_valence_band_top_percent": {"P 3p": 73, "Ca 3d": 15, "S 3p": 8, "Cl 3p": 1, "the rest": 4}, "shares_within_0.3_eV_of_the_conduction_band_bottom_percent": {"Ca 3d": 91, "S 3p": 1, "P 3p": 1, "the rest": 7}, "shares_of_the_highest_filled_state_percent": {"P 3p": 85, "Ca 3d": 7, "S 3p": 5, "Cl 3p": 1, "the rest": 3}, "shares_of_the_lowest_empty_state_percent": {"Ca 3d": 94, "the rest": 6}}, "structure": {"cell": {"a": 5.725, "c": 11.644}, "sites": [["Ca", "4c", 0, 0.5, 0], ["Ca", "4e", 0, 0, 0.2363], ["P", "2a", 0, 0, 0], ["S", "4d", 0, 0.5, 0.25], ["Cl", "2b", 0, 0, 0.5]], "relaxed_in": "r²SCAN", "starting_structure": "a calculated one from the Alexandria database"}, "ground_state": {"method": "r²SCAN", "program": "our DFT code", "energy_above_hull_meV_per_atom": 10, "magnetic_order": "none"}, "run_times": {"this_property": ["Our DFT code, r²SCAN single point with density of states, 2 runs (8 atoms, 5×5×5 k-mesh, 11×11×11 k-mesh for the density of states): 7 to 9 s each on 16 vCPUs (Intel Xeon).", "Of these, the runs added for the analysis of the shells (methods run: r²SCAN) used 1.9 vCPU-minutes.", "Of these, the runs added for the analysis of the band edges (methods run: r²SCAN) used 2.4 vCPU-minutes.", "A calculation may also rest on runs that weren't added for it."]}}